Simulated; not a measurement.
{"formula": "Nd2HgO4", "space_group": "C2/m", "property": "surface energy and band edges", "of": {"face": "(0 0 1)", "termination": "O, with Hg at 0.91 Å beneath it as cut"}, "method": {"name": "r²SCAN on a slab, with HSE06 for the band edges that are marked so", "program": "our DFT code", "known_error": "In our tests on ten faces, ionisation energies were on average 0.4 eV off in HSE06 and 0.8 in r²SCAN, and up to 1.1 and 1.7 too low (MgO), and seven faces' affinities 0.3 and 0.4 eV off on average, and up to 0.9 and 1.2; the surface energy is untested."}, "notes": ["The band edges are the crystal's own, and leave out the face's states in the gap.", "The cut breaks 7.5 Nd–O (2.41 Å) bonds per nm², for the two new faces together.", "The band edges leave out the 4f levels of Nd, which may really lie in the gap and set the ionisation energy or the affinity.", "The slab is bare and stoichiometric. A learned potential (PET-OMat) chose its cut and starting positions, from which r²SCAN relaxed it, with its middle held. A reconstruction may have been missed.", "The values leave out spin–orbit coupling.", "The remaining notes are on the crystal's structure and ground state.", "Nd is calculated as trivalent, with its 4f electrons held in the core, so their moment and levels are left out. Its PAW file is pslibrary's, regenerated with an added f projector that was set by agreement with VASP.", "The gap in r²SCAN is usually too narrow, but the 4f levels that are left out, above all Pr's and Tb's, can really lie inside a wide gap, and make the real one narrower still.", "The ground state's values with spin–orbit coupling are our DFT code's without it, plus the changes that VASP finds in r²SCAN, since our DFT code can't add it with our PAW files that hold 4f electrons in the core."], "structure": {"cell": {"a": 13.905, "b": 3.819, "c": 10.279, "beta": 121.03}, "sites": [["Nd", "4i", 0.1198, 0, 0.4588], ["Nd", "4i", 0.3406, 0, 0.2007], ["Hg", "4i", 0.3852, 0, 0.8388], ["O", "4i", 0.0805, 0, 0.6541], ["O", "4i", 0.2706, 0, 0.3883], ["O", "4i", 0.2974, 0, 0.9417], ["O", "4i", 0.4632, 0, 0.7231]], "relaxed_in": "r²SCAN", "starting_structure": "a calculated one from the Materials Project", "slab": {"atoms": 42, "thickness_A": 26.4, "surface_cell": {"a": 3.82, "b": 7.21, "gamma": 105.4}}}, "values": {"surface_energy_J_per_m2": 0.59, "ionisation_energy_eV": 6.3, "electron_affinity_eV": 3.52, "ionisation_energy_hse06_eV": 6.89, "electron_affinity_hse06_eV": 3.13, "gap_at_face_eV": 2.62, "filled_surface_states_above_valence_top_eV": 0.16, "tensile_surface_stress_averaged_over_directions_N_per_m": 0.8, "outer_atoms_move_out_from_slab_middle_A": {"O": -0.1}}, "ground_state": {"method": "r²SCAN", "program": "our DFT code", "energy_above_hull_meV_per_atom": 0, "magnetic_order_without_4f_moments": "none"}, "run_times": {"this_property": ["The learned potential PET-OMat, first guess at the structure, which DFT may not use (14 atoms): 15 s on 4 vCPUs (AMD EPYC).", "The learned potential PET-OMat, screening and relaxations of candidate slabs, 3 runs (at most 128 atoms): from 53 s (1 face) to 7.9 min (17 faces) on 16 vCPUs, summing to 9.8 min.", "Our DFT code, r²SCAN relaxation in a fixed cell, 2 runs (28 atoms, cell with vacuum, 6 steps): 81 s (15 k-points) and 82 s (10 k-points) on 4 vCPUs (Intel Xeon).", "Our DFT code, r²SCAN relaxation in a fixed cell, 6 runs (cell with vacuum): from 33 s (42 atoms, 10 k-points, 6 steps) to 1.7 min (112 atoms, 4 k-points, 6 steps) on 16 vCPUs (Intel Xeon), summing to 6.6 min.", "Our DFT code, r²SCAN single point, 7 runs: from 15 s (14 atoms, 60 k-points) to 74 s (28 atoms, 12 k-points, cell with vacuum) on 4 vCPUs (Intel Xeon), summing to 4.7 min.", "Our DFT code, r²SCAN single point, 8 runs (cell with vacuum): from 28 s (70 atoms, 4 k-points) to 1.9 min (112 atoms, 6 k-points) on 16 vCPUs (Intel Xeon), summing to 7.9 min.", "Our DFT code, r²SCAN single point with band energies, 4 runs (cell with vacuum): from 33 s (42 atoms, 12 k-points, bands at 21 k-points) to 4.9 min (112 atoms, 6 k-points, bands at 14 k-points) on 16 vCPUs (Intel Xeon), summing to 9.8 min.", "Our DFT code, r²SCAN single point with band energies, 2 runs (14 atoms, bands at 1 k-point): 19 s (36 k-points) and 23 s (54 k-points) on 4 vCPUs (Intel Xeon).", "Our DFT code, HSE06 single point with band energies (14 atoms, 54 k-points, bands at 3 k-points): 3.0 min on 16 vCPUs (Intel Xeon).", "Our DFT code, HSE06 single point, 2 runs (28 atoms, 8 k-points, cell with vacuum): 6.2 to 9.3 min each on 16 vCPUs (Intel Xeon).", "Our DFT code, HSE06 single point, 2 runs (70 atoms, 4 k-points, cell with vacuum): 3.6 to 3.9 h each on 32 vCPUs (Intel Xeon).", "Together these used 254 vCPU-hours.", "These runs were for 4 cuts of its faces together."]}}